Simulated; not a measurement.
{"formula": "CaMoON2", "space_group": "P1", "property": "orbital make-up of the electronic states", "method": {"name": "r²SCAN, with Löwdin's projections of the states", "program": "our DFT code", "known_error": "In our tests on 61 crystals, our DFT code and VASP agreed within 0.05 eV on a centre and 1 point on a share nine times in ten, but another choice of orbitals often changes a share by 10 to 60% of itself, and typically moves a centre by 0.1 eV, or by 0.3 for an early metal's d and 0.7 for a metal's p."}, "notes": ["Our DFT code projects the states on free atoms' orbitals, made orthogonal by Löwdin's method, and our own script averages over energy, so counts and shares are approximate.", "A shell's centre is the mean energy of the middle 80% of its filled states, over all its element's atoms, and its marks are the means around their 10% and 90% points. Its count includes its share of the bonds, so a formally empty shell has one too.", "What a shell has below the lowest energy that is counted, as in the 2s bands of N, O and F, is left out, so its count can be short.", "Energies are from the valence-band top, and states are counted down to −12 eV. A shell may have gaps between its marks, so its centre is a mean and needn't be a level. Weight in a distant band can pull a mark far out, and the centre too.", "The shares of the highest filled and the lowest empty state are means over any states that are degenerate with them. Those within 0.3 eV can differ, since a flatter band nearby can outweigh that state.", "The rest of the states lies in shells that aren't named, such as most elements' outer s, or in no orbital, as between the atoms. Most metals' empty p shells aren't projected on, so their neighbours' counts and shares take in part of that weight.", "The empty d shell of Ca is projected on for the shares, and not for the counts.", "The d shell of Ca is wide enough to take in part of the neighbours' states, so its weight in the filled states can be too high.", "The remaining notes are on the crystal's structure and ground state.", "The gap in r²SCAN is typically 20 to 30% too narrow, by our tests."], "values": {"filled_shells": {"Mo 4d": {"electrons_per_atom": 3.7, "centre_eV": -4.28, "lower_mark_eV": -5.7, "upper_mark_eV": -2.0}, "O 2p": {"electrons_per_atom": 5.1, "centre_eV": -3.21, "lower_mark_eV": -5.5, "upper_mark_eV": -1.3}, "N 2p": {"electrons_per_atom": 4.1, "centre_eV": -2.79, "lower_mark_eV": -5.2, "upper_mark_eV": -0.7}}, "shares_within_0.3_eV_of_the_valence_band_top_percent": {"N 2p": 82, "O 2p": 8, "Ca 3d": 4, "Mo 4d": 4, "the rest": 2}, "shares_within_0.3_eV_of_the_conduction_band_bottom_percent": {"Mo 4d": 60, "N 2p": 26, "O 2p": 7, "Ca 3d": 3, "the rest": 4}, "shares_of_the_highest_filled_state_percent": {"N 2p": 84, "O 2p": 7, "Ca 3d": 4, "Mo 4d": 3, "the rest": 2}, "shares_of_the_lowest_empty_state_percent": {"Mo 4d": 55, "N 2p": 33, "O 2p": 7, "Ca 3d": 2, "the rest": 3}}, "structure": {"cell": {"a": 5.508, "b": 5.554, "c": 9.692, "alpha": 74.82, "beta": 73.49, "gamma": 60.98}, "sites": [["Ca", "1a", 0, 0, 0], ["Ca", "1a", 0.2401, 0.2393, 0.2529], ["Ca", "1a", 0.4877, 0.485, 0.4987], ["Ca", "1a", 0.7493, 0.7793, 0.7349], ["Mo", "1a", 0.0909, 0.1515, 0.6328], ["Mo", "1a", 0.3628, 0.3939, 0.872], ["Mo", "1a", 0.6388, 0.6177, 0.1175], ["Mo", "1a", 0.8747, 0.8537, 0.3674], ["O", "1a", 0.0828, 0.8928, 0.5383], ["O", "1a", 0.5154, 0.0254, 0.5397], ["O", "1a", 0.5585, 0.3616, 0.0539], ["O", "1a", 0.7895, 0.238, 0.3067], ["N", "1a", 0.0189, 0.4741, 0.0367], ["N", "1a", 0.2187, 0.309, 0.7565], ["N", "1a", 0.2257, 0.7038, 0.265], ["N", "1a", 0.31, 0.7349, 0.795], ["N", "1a", 0.4878, 0.9248, 1.0012], ["N", "1a", 0.6793, 0.8013, 0.2671], ["N", "1a", 0.7782, 0.1908, 0.7761], ["N", "1a", 0.9547, 0.4702, 0.5098]], "relaxed_in": "r²SCAN", "starting_structure": "a calculated one from the Open Quantum Materials Database"}, "ground_state": {"method": "r²SCAN", "program": "our DFT code", "energy_above_hull_meV_per_atom": 89, "magnetic_order": "none"}, "run_times": {"this_property": ["Our DFT code, r²SCAN single point with density of states, 2 runs (20 atoms, 90 k-points, 864-point k-mesh for the density of states): 96 s to 1.8 min each on 16 vCPUs (AMD EPYC).", "Of these, the runs added for the analysis of the shells (methods run: r²SCAN) used 26 vCPU-minutes.", "Of these, the runs added for the analysis of the band edges (methods run: r²SCAN) used 29 vCPU-minutes.", "A calculation may also rest on runs that weren't added for it."]}}